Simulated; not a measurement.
{"formula": "Y2As", "space_group": "Pnma", "property": "electric field gradients and quadrupole couplings", "method": {"name": "r²SCAN+rVV10", "program": "dft", "known_error": "In our tests on 74 crystals, 83 quadrupole couplings of various elements lay typically 10% from the measured ones, and within 25% four times in five, though small ones can be far off."}, "notes": ["The gradients are for atoms at rest. Vzz is the tensor's principal value of largest size. A coupling is the size of eQVzz/h, for the isotope's tabulated quadrupole moment Q (Stone, IAEA, INDC(NDS)-0833, 2021). A site's number counts its element's sites in the structure's order."], "caution": "Some of these results are doubtful; see the notes after them.", "values": {"sites": {"Y1": {"Vzz_1e21_V_per_m2": 3.49, "asymmetry": 0.19}, "Y2": {"Vzz_1e21_V_per_m2": 7.13, "asymmetry": 0.29}, "As": {"Vzz_1e21_V_per_m2": 5.13, "asymmetry": 0.65, "Vzz_axis": "towards a neighbouring Y", "isotope": "75As", "quadrupole_coupling_size_MHz": 38.6, "highest_NQR_line_MHz": 20.6}}}, "structure": {"cell": {"a": 7.599, "b": 3.933, "c": 10.375}, "sites": [["Y", "4c", 0.0238, 0.25, 0.196], ["Y", "4c", 0.3247, 0.25, 0.9556], ["As", "4c", 0.1815, 0.25, 0.6724]], "relaxed_in": "r²SCAN+rVV10", "starting_structure": "a calculated one from the Alexandria database"}, "ground_state": {"method": "r²SCAN+rVV10", "program": "dft", "energy_above_hull_meV_per_atom": 83, "magnetic_order": "none"}, "notes_on_the_results": {"notes": ["By Löwdin's projections, As's p orbital along the axis of Vzz holds 1.30 electrons, and the two across it 1.34 each on average. These counts move charge from anions to cations, so they compare only between sites with like neighbours, and to about 0.03 electron. In our tests an imbalance of under 0.2 electron followed the gradient poorly.", "At Y1 and Y2, a coarser mesh of k-points may change the gradient by up to a quarter, or by 0.04 × 10²¹ V/m² where it is small."]}, "run_times": {"this_property": ["r²SCAN+rVV10 single point with electric field gradients, 2 runs (12 atoms): 14 s (300 k-points) and 17 s (630 k-points) on 16 vCPUs (AMD EPYC).", "r²SCAN+rVV10 single point (12 atoms, 300 k-points): 18 s on 16 vCPUs (AMD EPYC).", "Together these used 13 vCPU-minutes."]}}